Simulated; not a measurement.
{"formula": "La6RuGa2", "space_group": "P-62m", "property": "electric field gradients and quadrupole couplings", "method": {"name": "r²SCAN", "program": "dft", "known_error": "In our tests on 74 crystals, 83 quadrupole couplings of various elements lay typically 10% from the measured ones, and within 25% four times in five, though small ones can be far off."}, "notes": ["The gradients are for atoms at rest. Vzz is the tensor's principal value of largest size. A coupling is the size of eQVzz/h, for the isotope's tabulated quadrupole moment Q (Stone, IAEA, INDC(NDS)-0833, 2021). A site's number counts its element's sites in the structure's order."], "caution": "Some of these results are doubtful; see the notes after them.", "values": {"sites": {"La1": {"Vzz_1e21_V_per_m2": 14.9, "asymmetry": 0.25, "isotope": "139La", "quadrupole_coupling_size_MHz": 74.4, "highest_NQR_line_MHz": 15.9}, "La2": {"Vzz_1e21_V_per_m2": -3.28, "asymmetry": 0.45, "isotope": "139La", "quadrupole_coupling_size_MHz": 16.3, "highest_NQR_line_MHz": 3.43}, "Ru": {"Vzz_1e21_V_per_m2": -1.57, "asymmetry": 0.0, "isotope": "101Ru", "quadrupole_coupling_size_MHz": 17.5, "highest_NQR_line_MHz": 5.24}, "Ga": {"Vzz_1e21_V_per_m2": 0.59, "asymmetry": 0.0, "Vzz_axis": "along c", "isotope": "69Ga", "quadrupole_coupling_size_MHz": 2.46, "highest_NQR_line_MHz": 1.23}}}, "structure": {"cell": {"a": 8.139, "c": 4.568}, "sites": [["La", "3f", 0.4154, 0, 0], ["La", "3g", 0.76, 0, 0.5], ["Ru", "1a", 0, 0, 0], ["Ga", "2d", "1/3", "2/3", 0.5]], "relaxed_in": "r²SCAN", "starting_structure": "a calculated one from the Alexandria database"}, "ground_state": {"method": "r²SCAN", "program": "dft", "energy_above_hull_meV_per_atom": 37, "magnetic_order": "none"}, "notes_on_the_results": {"notes": ["By Löwdin's projections, Ga's p orbital along the axis of Vzz holds 0.82 electrons, and the two across it 0.80 each on average. These counts move charge from anions to cations, so they compare only between sites with like neighbours, and to about 0.03 electron. In our tests an imbalance of under 0.2 electron followed the gradient poorly.", "At La1, La2 and Ru, a coarser mesh of k-points may change the gradient by up to a quarter, or by 0.04 × 10²¹ V/m² where it is small."]}, "run_times": {"this_property": ["r²SCAN single point with electric field gradients (9 atoms, 1,800 k-points): 25 s on 16 vCPUs (AMD EPYC).", "r²SCAN single point with electric field gradients (9 atoms, 896 k-points): 68 s on 4 vCPUs (AMD EPYC).", "r²SCAN single point (9 atoms, 396 k-points): 40 s on 4 vCPUs (AMD EPYC).", "Together these used 14 vCPU-minutes."]}}